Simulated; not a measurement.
{"formula": "Ca4YIn5", "space_group": "P4/mmm", "property": "relaxed structure and formation energy", "method": {"name": "r²SCAN", "program": "dft", "known_error": "On alloys and other crystals with few anions or none in our tests, it missed measured formation enthalpies by 0.05 eV per atom and volumes by 1.5% on average. Its competing phases and elements may have used any of our builds. Put on one zero, their energies agreed within 0.13 meV per atom in nine of ten, but about one magnetic run in fifty ended in another state."}, "notes": ["A learned potential took the relaxation's first steps, and DFT finished it. No distortion of lower symmetry was looked for, except any that an order of spins or orbitals brings, so the crystal may be unstable against one.", "The hull is built from a list of measured and predicted phases of these elements, in the same method. Most of those were relaxed by a learned potential and then loosely by DFT, which in a few left the potential's cell as it was.", "In our tests the cohesive energies of 22 transition metals missed by 0.4 eV per atom on average, and a compound carries its elements' errors in proportion.", "The states at the Fermi level are averaged over about 0.1 eV.", "A label such as Ca1 counts that element's sites, in the structure's order.", "The formation energy is relative to fcc Ca, hcp Y (ferromagnetic in r²SCAN, unlike the real metal; the moments lower that metal by about 40 meV per Y atom) and tetragonal In.", "Our list of phases has no other structure of this formula, so none was compared."], "structure": {"cell": {"a": 3.817, "c": 19.151}, "sites": [["Ca", "2g", 0, 0, 0.1976], ["Ca", "2g", 0, 0, 0.3988], ["Y", "1a", 0, 0, 0], ["In", "1d", 0.5, 0.5, 0.5], ["In", "2h", 0.5, 0.5, 0.0952], ["In", "2h", 0.5, 0.5, 0.2976]], "relaxed_in": "r²SCAN", "before_relaxation": {"source": "a calculated one from the Alexandria database", "space_group": "P4/mmm", "cell": {"a": 3.854, "c": 18.988}, "sites": [["Ca", "2g", 0, 0, 0.199], ["Ca", "2g", 0, 0, 0.3991], ["Y", "1a", 0, 0, 0], ["In", "1d", 0.5, 0.5, 0.5], ["In", "2h", 0.5, 0.5, 0.096], ["In", "2h", 0.5, 0.5, 0.299]]}}, "values": {"formation_energy_eV_per_atom": -0.586, "energy_above_hull_meV_per_atom": 7, "cohesive_energy_eV_per_atom": 3.03, "band_gap_eV": 0.0, "states_at_fermi_level_per_eV_per_atom": 0.43, "unenhanced_sommerfeld_coefficient_mJ_per_K2_per_mol_of_atoms": 1.02, "density_g_per_cm3": 4.9, "volume_Å3_per_atom": 27.9, "magnetic_order": "none", "dimensions_of_bonding": 3, "is_polar": false, "nearest_neighbours_Å": {"Y–In": 3.26, "Ca–In": 3.31}, "neighbours": {"Ca1": "8 In (4 at 3.31 and 4 at 3.34 Å), 1 Y at 3.78 Å and 5 Ca (4 at 3.82 and 1 at 3.85 Å)", "Ca2": "8 In at 3.32 Å and 6 Ca (4 at 3.82, 1 at 3.85 and 1 at 3.87 Å)", "Y": "8 In at 3.26 Å, 2 Ca at 3.78 Å and 4 Y at 3.82 Å", "In1": "8 Ca at 3.32 Å", "In2": "4 Y at 3.26 Å, 4 Ca at 3.34 Å and 1 In at 3.65 Å", "In3": "8 Ca (4 at 3.31 and 4 at 3.32 Å)"}, "lowest_mixture_of_other_formulas": [{"formula": "CaIn", "space_group": "I4/mmm", "share_of_atoms": 0.8, "formation_energy_eV_per_atom": -0.586, "structure_is_from": "the Materials Project"}, {"formula": "YIn", "space_group": "Cmcm", "share_of_atoms": 0.2, "formation_energy_eV_per_atom": -0.621, "structure_is_by_analogy": true}], "energy_above_that_mixture_meV_per_atom": 7}, "notes_on_the_results": {"notes": ["The YIn in the mixture lies 17 meV per atom below a measured form, which is in space group Pm-3m (COD 1539397).", "The relaxed crystal is itself among the listed phases, one from Alexandria.", "No moments survive from a start with parallel spins."]}, "run_times": {"relaxation_and_ground_state": ["The learned potential PET-MAD, first guess at the structure, which DFT may not use (10 atoms): 16 s on 4 vCPUs (Intel Xeon).", "r²SCAN single point, 4 runs (10 atoms): from 11 s (128 k-points, light settings) to 19 s (36 k-points, spin-polarised) on 4 vCPUs (AMD EPYC), summing to 64 s.", "r²SCAN relaxation (10 atoms, 144 k-points, 4 steps): 9 s on 16 vCPUs (AMD EPYC).", "r²SCAN single point with band energies (10 atoms, 162 k-points, bands at 111 k-points): 13 s on 16 vCPUs (AMD EPYC).", "Together these used 11 vCPU-minutes."]}}